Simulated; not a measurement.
{"material": "amorphous Sb₃₉As₂₂Te₃₉", "family": "selector and phase-change alloys", "design": {"base": "Te", "second": "As", "second_percent": 22, "third": "Sb", "third_percent": 39, "fourth": null, "fourth_percent": 0}, "nominal_atomic_percent": {"As": 22.0, "Sb": 39.0, "Te": 39.0}, "method": "One cell of this glass, which learned potentials quenched from the melt and DFT then relaxed. One cell's values scatter about the glass's. The melts were cooled under a load, which was chosen to bring six trial glasses near their measured densities. So fast a quench leaves more disorder than a real glass has, and the composition may really crystallise or unmix. VASP then calculated the cells in r²SCAN+rVV10 at one k-point, without spin. A cell counts as relaxed if no force is over 0.15 eV/Å. A learned potential proposes how the ions follow a strain or a field, and directions in which it slides are pinned. That can leave one cell's modulus a fifth too high. The moduli are Voigt's averages, an upper bound. Neighbours are counted within 0.4 Å of the sum of their covalent radii but not across four-membered rings, and their means are over the atoms. The mean bond length averages each kind of bond's median. The formation energy is from the elements' crystals and molecules, whose runs had their own cutoff and k-meshes, with no correction. The electrons' responses are plain r²SCAN's. The spectrum is of independent electrons on a finer mesh, with the empty bands raised by HSE06's shift. Tauc's line is fitted where α is 100,000 to 400,000 per cm. The index is at 1550 nm, from that spectrum alone. The index leaves out the defects' absorption, below the Tauc gap or under 0.25 eV in r²SCAN. A nearly gapless cell's index can be a fifth from the others'.", "check_against_measurements": {"summary": "Against measurements on chalcogenide films and glasses, this method's mean error, and its root-mean-square error in a change, were: density 3% low and 4% (32 cases, and 1 with no value); Young's modulus 14% low and 20% (32 cases); index 7% high and 11% (18 cases); dielectric constant κ 4% high and 24% (8 cases, and 2 with no value); Tauc gap 22% low and 29% (27 cases). Over amorphous materials of all sorts, they were 1% high and 2% for 50 bond lengths, and 1% high and 13% for 53 coordination numbers. Between like materials the Tauc gap did no better than predicting no change. There were too few cases to judge dielectric constant κ. No formation energy or thermal conductivity was compared.", "properties": {"density": {"bar": "met", "least_change_taken_as_resolved": "10%"}, "Young's modulus": {"bar": "missed, with an error in a change of 20%, against a bar of 13% and 44% for predicting no change", "least_change_taken_as_resolved": "22%"}, "refractive index": {"bar": "missed, with an error in a change of 11%, against a bar of 3.5% and 22% for predicting no change", "least_change_taken_as_resolved": "13%"}, "mean bond length": {"bar": "missed, with an error in a change of 2.7% among films, against a bar of 2% and 22% for predicting no change", "least_change_taken_as_resolved": "4%"}, "mean coordination number": {"bar": "missed, with an error in a change of 13% (15% among films), against a bar of 10% and 69% for predicting no change", "least_change_taken_as_resolved": "17%"}}, "failed": {"Tauc gap, between like materials": "an error in a change of 29%, against a bar of 9% and 24% for predicting no change"}}, "atoms_in_the_cell": {"As": 22, "Sb": 40, "Te": 40}, "density_g_per_cm3": 5.715, "youngs_modulus_gpa": 22.623, "mean_coordination": 2.706, "mean_bond_length_angstrom": 2.798, "formation_energy_ev_per_atom": 0.061, "refractive_index": 5.053, "tauc_gap_ev": 0.643, "bulk_modulus_gpa": 18.39, "shear_modulus_gpa": 8.735, "electronic_dielectric_constant": 19.674, "hse06_gap_between_levels_at_gamma_ev": 0.825, "failures": [], "structure_from_the_learned_potential": {"cubic_cell_side_angstrom": 14.785, "positions_angstrom": {"As": [[10.228, 14.04, 6.2], [0.783, 13.358, 4.826], [3.611, 1.091, 5.425], [1.286, 0.587, 6.176], [4.418, 9.436, 0.411], [5.125, 5.225, 9.165], [3.135, 3.929, 12.201], [1.999, 8.236, 8.089], [13.097, 2.817, 1.351], [2.719, 9.715, 2.184], [8.871, 12.27, 5.089], [14.572, 4.708, 0.549], [2.682, 5.046, 10.086], [12.558, 13.378, 5.589], [1.678, 4.717, 6.403], [3.378, 6.403, 7.151], [5.874, 8.139, 1.861], [5.605, 11.616, 0.467], [11.669, 9.812, 6.666], [4.542, 0.647, 9.526], [14.272, 10.13, 3.898], [14.625, 7.06, 8.033]], "Sb": [[8.938, 6.758, 9.556], [9.37, 7.477, 5.341], [3.641, 11.125, 9.257], [6.815, 0.199, 0.571], [11.553, 10.131, 12.428], [0.579, 13.782, 9.397], [3.642, 6.259, 13.342], [0.29, 7.266, 12.02], [2.782, 3.388, 4.237], [11.135, 4.15, 12.921], [3.007, 13.555, 3.266], [10.391, 3.083, 0.806], [7.573, 10.948, 13.395], [0.615, 3.268, 13.169], [13.602, 8.215, 5.677], [6.508, 5.948, 12.792], [7.058, 10.246, 3.155], [11.986, 0.271, 3.23], [12.557, 1.422, 10.62], [3.162, 13.705, 8.049], [4.878, 2.321, 7.487], [1.124, 7.833, 1.028], [6.565, 13.778, 5.192], [8.623, 10.824, 7.399], [8.773, 3.879, 9.148], [13.665, 3.838, 7.748], [6.168, 12.343, 7.629], [13.098, 11.764, 7.836], [3.848, 12.479, 13.422], [8.648, 4.992, 4.037], [0.124, 14.253, 13.869], [12.047, 6.805, 3.537], [10.792, 13.531, 14.547], [3.738, 7.459, 4.699], [13.3, 8.77, 1.76], [6.231, 7.463, 10.357], [7.053, 14.456, 9.31], [10.783, 3.399, 5.234], [6.291, 4.225, 1.609], [11.814, 11.16, 4.272]], "Te": [[9.839, 6.62, 12.372], [5.778, 1.823, 2.92], [0.307, 1.498, 3.889], [13.269, 8.177, 9.971], [1.658, 1.57, 0.431], [11.231, 5.278, 7.281], [12.732, 1.323, 13.847], [9.358, 10.062, 10.771], [9.993, 5.741, 1.589], [1.162, 11.375, 10.678], [6.385, 3.425, 10.705], [0.529, 9.597, 13.58], [7.624, 1.279, 6.88], [6.787, 8.841, 5.636], [8.259, 13.74, 12.913], [13.317, 4.211, 10.572], [7.444, 5.529, 7.143], [10.267, 12.953, 8.626], [5.194, 5.036, 4.526], [9.86, 1.888, 11.359], [12.476, 12.782, 12.009], [13.214, 4.265, 3.992], [10.109, 10.754, 0.135], [9.683, 8.936, 2.935], [2.773, 8.121, 10.637], [13.199, 13.097, 1.689], [9.389, 14.166, 2.378], [2.017, 2.954, 8.527], [7.567, 7.95, 14.656], [12.398, 1.304, 7.767], [3.597, 4.999, 1.057], [12.868, 6.291, 14.14], [1.719, 11.913, 1.222], [1.033, 11.373, 6.588], [4.549, 0.388, 13.606], [5.625, 12.031, 11.079], [4.483, 11.485, 4.464], [1.461, 0.603, 11.542], [1.191, 6.516, 3.982], [7.327, 2.685, 14.131]]}}, "structure_relaxed_by_dft": {"cubic_cell_side_angstrom": 15.003, "positions_angstrom": {"As": [[10.604, 14.186, 6.152], [1.177, 14.007, 4.63], [3.954, 1.294, 5.434], [1.878, 0.491, 6.485], [4.386, 9.617, 0.439], [5.212, 5.29, 9.44], [3.297, 3.883, 12.448], [1.979, 8.369, 8.104], [12.98, 2.79, 1.161], [2.717, 9.867, 2.291], [9.155, 12.379, 5.166], [14.962, 4.367, 0.814], [2.797, 5.048, 10.352], [12.937, 13.431, 5.682], [1.774, 4.897, 6.564], [3.491, 6.617, 7.214], [5.946, 8.305, 1.817], [5.475, 11.847, 0.491], [11.857, 9.938, 6.669], [4.54, 0.644, 9.534], [14.946, 10.071, 4.434], [14.829, 7.121, 8.186]], "Sb": [[9.127, 6.884, 9.823], [9.446, 7.639, 5.539], [3.353, 11.037, 9.631], [6.829, 0.296, 0.895], [11.565, 10.378, 12.864], [0.611, 13.899, 9.237], [3.785, 6.263, 13.565], [0.355, 7.49, 12.061], [2.903, 3.591, 4.443], [11.131, 4.206, 13.046], [3.404, 13.723, 3.061], [10.071, 3.109, 0.558], [7.47, 11.276, 13.631], [0.819, 3.147, 13.46], [13.681, 8.138, 5.823], [6.667, 6.032, 13.082], [7.169, 10.314, 3.202], [12.88, 0.743, 3.029], [12.746, 1.466, 10.703], [3.285, 13.816, 8.045], [5.156, 2.374, 7.593], [1.236, 7.875, 1.126], [6.842, 13.866, 5.393], [8.897, 11.098, 7.559], [8.884, 4.047, 9.303], [13.949, 4.021, 7.962], [6.289, 12.388, 7.816], [13.385, 11.847, 7.836], [3.638, 12.568, 13.662], [8.698, 5.079, 4.433], [14.76, 14.102, 13.704], [12.05, 6.772, 3.458], [10.563, 13.985, 14.812], [3.664, 7.665, 4.73], [13.403, 8.329, 1.331], [6.372, 7.485, 10.606], [7.061, 14.615, 9.475], [10.892, 3.487, 5.543], [6.386, 4.487, 1.705], [12.393, 11.178, 4.281]], "Te": [[10.063, 6.8, 12.595], [6.245, 2.139, 3.195], [0.61, 1.319, 3.368], [13.513, 8.415, 10.06], [2.115, 1.189, 0.2], [11.459, 5.376, 7.55], [12.935, 1.315, 13.946], [9.515, 10.346, 11.059], [9.877, 5.718, 1.722], [0.972, 11.703, 10.953], [6.497, 3.465, 10.862], [0.542, 9.658, 13.799], [7.853, 1.121, 7.15], [6.886, 8.954, 5.689], [7.954, 14.102, 13.223], [13.553, 4.203, 10.788], [7.501, 5.588, 7.282], [10.447, 13.321, 8.657], [5.212, 5.265, 4.544], [9.918, 2.071, 11.616], [12.476, 13.02, 12.157], [13.228, 4.216, 4.081], [9.99, 11.194, 0.269], [9.85, 9.032, 3.075], [2.838, 8.248, 10.629], [13.102, 13.417, 1.483], [9.282, 14.809, 2.271], [2.177, 3.139, 8.607], [7.639, 8.17, 14.805], [12.908, 1.369, 7.829], [3.684, 5.139, 1.099], [13.361, 6.105, 14.56], [1.59, 12.087, 1.505], [0.942, 11.387, 6.437], [4.237, 0.333, 13.554], [5.336, 12.132, 11.345], [4.558, 11.652, 4.549], [0.837, 0.722, 11.341], [1.182, 6.607, 3.963], [7.291, 2.763, 14.447]]}}, "run_times": ["melt and quench on a learned NEP in LAMMPS, and an anneal on PET-MAD-S 1.6, 6 runs (98 to 102 atoms): 702 to 991 s each on 4 vCPUs (Intel Xeon).", "r²SCAN+rVV10 relaxation in VASP, 6 runs (98 to 102 atoms): 728 to 1,580 s each on 16 vCPUs (AMD EPYC, Intel Xeon).", "r²SCAN response to a field in VASP, 3 runs (98 to 102 atoms): 3,484 to 12,832 s each on 16 vCPUs (AMD EPYC).", "r²SCAN+rVV10 elastic constants in VASP, 6 runs (98 to 102 atoms): 745 to 1,494 s each on 16 vCPUs (AMD EPYC, Intel Xeon).", "HSE06 levels in VASP, 4 runs (98 to 102 atoms): 135 to 227 s each on 16 vCPUs (AMD EPYC, Intel Xeon).", "r²SCAN optical spectrum in VASP, 4 runs (98 to 102 atoms): 370 to 698 s each on 16 vCPUs (AMD EPYC, Intel Xeon).", "r²SCAN+rVV10 force constants in VASP (102 atoms): 664 s on 16 vCPUs (AMD EPYC).", "r²SCAN response to a field in VASP, with no result: 92 s on 16 vCPUs (AMD EPYC)."]}